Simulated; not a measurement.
{"formula": "Y2VO5", "space_group": "C2/c", "property": "barrier to an ion's migration", "of": {"ion": "Y", "charge": 3, "mechanism": "vacancy", "path": "the easiest that leads in all three directions"}, "method": {"name": "r²SCAN+U (U = 1 eV on V) in a supercell, on paths from nudged elastic bands in the learned potential PET-OMat", "program": "The DFT code, with UPET 0.3.1 and ASE 3.30 for the paths", "known_error": ""}, "notes": ["The barrier is the least energy, above the lowest form of one isolated vacancy, at which the hops that were found join into one network in three directions. The energy to make the vacancy, its binding to other defects, and zero-point motion are left out.", "The supercell has 96 atoms and repeats every 10.3 Å, with the crystal's lattice held. The vacancy is made by removing Y³⁺, against a uniform background charge, so no polaron goes with it. A real vacancy may take a lower charge than that.", "The potential's own figures come from structures that the learned potential PET-OMat relaxed and DFT didn't. The potential was trained on PBE, and has no notion of charge.", "An element's sites are numbered in the order in which the structure lists them.", "The search follows a limited number of forms and hops, and can miss a lower path.", "Fixed settings of the search for hops, unless a run says otherwise: BFGS relaxes the defect's forms to 0.015 eV/Å or for 150 steps, whichever comes first. Each hop is first relaxed halfway along, in up to 5 of the roomiest ways past the atoms in between. Only hops that may bear on a barrier, and a few more, get a band, by one of those ways. Another way gets one only if its middle lies below that band's top, so a lower way can be missed. A band starts with 5 to 9 images between its ends, and has springs of 1 eV/Å² and the improved tangent. FIRE moves it to 0.3 eV/Å or for 25 steps, and then, with its top image climbing and looser limits for the others, to 0.04 eV/Å or for 80 steps. A band that passes a resting place is split there. A top image that hasn't settled is then moved on its own, by BFGS. A hop is given up if its ends relax to other places, if over 0.12 eV/Å is left on its top image, or if an atom jumps over 2.2 Å between images. In a larger cell BFGS relaxes each form and saddle to 0.01 eV/Å or for 110 steps, with a saddle kept from moving along its unstable mode, or along its band if none is found. It counts as lost there if its fastest atom's distance to one of its 4 nearest neighbours changes by over 0.3 Å. Any band still running 120 minutes into the search is stopped, and so is any relaxation at 180 minutes.", "Fixed settings of the denser bands in PET-OMat: up to 12 hops that still have no saddle, and may decide the easiest path or the barrier that was asked for, get such bands from two starts, and keep the lower. Those have 7 to 35 images between their ends, whatever number the run has set, and springs of 5 eV/Å². FIRE moves them whole for up to 250 steps, and only then do their top images climb, by BFGS. They are given up 220 minutes into the search, and in this potential the search's other two limits on time are 180 minutes longer than usual.", "Fixed settings of DFT's correction of a hop: it takes up to 10 quasi-Newton steps, which start from the potential's force constants and move no atom over 0.2 Å. They end once the next is predicted to change the energy by under 0.02 eV, or 0.06 after the last that is allowed, and that change is added. A saddle whose first forces reach 0.15 eV/Å (rms) is also tested by a step off it, if any step is left.", "The remaining notes are on the crystal's structure and ground state.", "r²SCAN+U can choose the wrong magnetic order, or give one to a crystal that really has none.", "A U can give moments to a compound with one d electron that really has none, as it does the metal SrVO₃, and VO₂, whose ions really pair."], "caution": "Some of these results are doubtful; see the notes after them.", "values": {"barrier_in_all_three_directions_eV": 2.49, "hops_calculated_in_DFT": [{"between": "Y1 and Y2", "length_Å": 5.1, "saddle_above_the_lowest_form_eV": 2.49}, {"between": "Y2 and Y2", "length_Å": 3.68, "saddle_above_the_lowest_form_eV": 2.69}], "energy_above_the_lowest_form_eV": {"Y1": 0.0, "Y2": 0.09}, "neighbours_of_the_moving_ion": {"at_the_limiting_saddle": "5 O at 2.13 to 2.40 Å, 1 more O at 2.91 Å and 3 V at 3.01 to 3.14 Å", "nearest_other_atom_there": "O at 3.15 Å", "nearest_O_there_had_they_not_moved": "1.83 to 2.95 Å", "nearest_O_when_it_is_on_its_lattice_site": "6 at 2.20 to 2.32 Å"}, "by_the_learned_potential_alone": {"barrier_in_all_three_directions_without_size_correction_eV": 2.27, "energies_along_the_limiting_hop_without_size_correction_eV": [0.02, 0.23, 1.36, 2.05, 1.98, 1.98, 2.27, 1.78, 1.14, 0.33, 0.0], "limiting_hop_bows_by_Å": 0.6}}, "structure": {"cell": {"a": 15.083, "b": 6.828, "c": 10.261, "beta": 121.76}, "sites": [["Y", "8f", 0.0326, 0.2396, 0.4558], ["Y", "8f", 0.1339, 0.1418, 0.8328], ["V", "8f", 0.1856, 0.4037, 0.3102], ["O", "8f", 0.0202, 0.1036, 0.903], ["O", "8f", 0.0781, 0.515, 0.1473], ["O", "8f", 0.1115, 0.191, 0.3084], ["O", "8f", 0.194, 0.1595, 0.6675], ["O", "8f", 0.2064, 0.4299, 0.9577]], "relaxed_in": "r²SCAN+U (U = 1 eV on V)", "starting_structure": "a calculated one from the Materials Project"}, "ground_state": {"method": "r²SCAN+U", "program": "dft", "energy_above_hull_meV_per_atom": 68, "magnetic_order": "ferromagnetic", "kind_of_order_is_decided_in_this_method": false}, "notes_on_the_results": {"notes": ["Those differ slightly, which adds to the error of any difference between the runs, and can by itself fail a check.", "As the potential relaxes it in this supercell, without DFT, the vacancy is lowest at Y2. It is 0.02 eV higher at Y1.", "The path also needs 3 other kinds of hop, with lower saddles, which this calculation left to the potential.", "The barrier isn't corrected for the strain between the defect and its periodic copies, which is often worth 0.1 eV. The potential's correction, from a cell of 192 atoms (13.6 Å), wasn't applied, since its energies shift there against each other by up to 0.40 eV, which is more than strain would explain, so the cell's size may matter more than usual. With the larger cell's energies, the potential's own barrier would go from 2.27 to 2.36 eV. No elastic band was run there, and its forms and saddles were only relaxed again, so one of them may have turned into another. By a sum over point charges, the charge's interaction with its copies makes the barrier too high by about 2.2 eV divided by the static permittivity, which wasn't calculated.", "In the potential, and before any correction for the cell's size, the limiting hop has a resting place on the way, 0.30 eV below the saddle.", "The supercell's net moment is 12.0 μB with the vacancy at rest, and 12.0 at the saddle. Each was started from one pattern of spins, and other states of the spins or orbitals, which weren't searched, could shift the barrier.", "On the potential's vacancy and saddle, r²SCAN+U found forces of 0.65 eV/Å (rms). Relaxing them in r²SCAN+U moved atoms by up to 0.28 Å. That took 5 steps for the vacancy and 5 steps for the saddle.", "Of 12 candidate hops, the potential has a finished band for 9. With no correction for the cell's size, it has the limiting hop's top at 2.27 eV. The lowest hops that this calculation left to the potential are one from Y2 to Y2, of 3.46 Å in the ac plane, with its top at 1.30 eV; one from Y1 to Y2, of 3.57 Å, at 1.40 eV; one from Y1 to Y2, of 4.15 Å, at 1.47 eV. Those with no finished band include one from Y1 to Y1, of 3.67 Å, whose roughly relaxed middle lies at 2.79 eV.", "The easiest path, which crosses the crystal along c, takes 1.63 eV with a size correction, by a calculation that rests partly on structures which only the potential relaxed.", "To the potential this lattice is squeezed, with a mean pressure of 3.1 GPa, which can shift its own values. PET-OMat learned the oxides and fluorides of V with a Hubbard U. PET-OMat takes no spins as input, and learned mostly from parallel ones.", "In the supercell the potential has 1.40 eV for the saddle that limits its own easiest path, and on the same structures, with no atom moved, a second potential, MACE-MPA-0, has 1.32 eV.", "The remaining notes are on the crystal's structure and ground state.", "The magnetic order is undecided, since the lowest states are too close to rank with confidence.", "The gap depends on the order: in r²SCAN+U and on the same k-points, another state, with opposed spins and no net moment, has a gap that is 0.10 eV wider."]}, "run_times": {"this_property": ["The learned potential PET-OMat, relaxations and nudged elastic bands for a vacancy's hops, then single points of the smaller cell in MACE-MPA-0 (95 atoms, at least 9 paths, minima and saddles relaxed again with 191 atoms): 29 min on 16 vCPUs (AMD EPYC).", "The learned potential PET-OMat, finite-difference Hessian to precondition DFT's steps, 4 runs (95 atoms): 75 to 83 s each on 4 vCPUs (AMD EPYC), summing to 5.3 min.", "r²SCAN+U single point, 26 runs (95 atoms, 1 k-point, spin-polarised, charged cell): 27 s to 2.1 min each on 16 vCPUs (AMD EPYC), summing to 26 min.", "r²SCAN+U single point, 2 runs (95 atoms, 1 k-point, spin-polarised, charged cell): 1.8 to 8.3 min each on 16 vCPUs (AMD EPYC).", "Together these used 18 vCPU-hours."]}}